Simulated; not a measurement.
{"formula": "Ru2PdGa3", "space_group": "Cmmm", "property": "Mössbauer parameters", "of": {"nucleus": "99Ru"}, "method": {"name": "r²SCAN", "program": "dft", "known_error": "In our tests its isomer shifts missed 11 measured ones by 0.06 mm/s on average, of a range of 1.9."}, "notes": ["The parameters are for atoms at rest. Velocities are for the γ ray of 89.4 keV. The coupling is eQVzz, for the excited level's tabulated quadrupole moment Q of +231 mb (Stone, IAEA, INDC(NDS)-0833, 2021).", "The isomer shift is against Ru metal, from the density at the nucleus by a straight line that is fitted to the measured shifts of 11 sites. Four of those are complex ions, which we calculated in salts of our own choice. We haven't compared this nucleus's calculated couplings with measured ones."], "caution": "Some of these results are doubtful; see the notes after them.", "values": {"sites": {"Ru": {"isomer_shift_mm_per_s": -0.65, "quadrupole_coupling_mm_per_s": -0.08, "Vzz_1e21_V_per_m2": -1.0, "asymmetry": 0.19, "Vzz_axis": "along c"}}}, "structure": {"cell": {"a": 4.194, "b": 12.764, "c": 3.074}, "sites": [["Ru", "4i", 0, 0.3399, 0], ["Pd", "2a", 0, 0, 0], ["Ga", "2c", 0.5, 0, 0.5], ["Ga", "4j", 0, 0.1742, 0.5]], "relaxed_in": "r²SCAN", "starting_structure": "a guess, made by putting other elements into another crystal's structure, and relaxing or resizing it with learned potentials"}, "ground_state": {"method": "r²SCAN", "program": "dft", "energy_above_hull_meV_per_atom": 0, "magnetic_order": "none"}, "notes_on_the_results": {"notes": ["At Ru, a coarser mesh of k-points changes the quadrupole coupling by 0.01 mm/s.", "By Löwdin's projections, Ru's d orbitals hold 7.59 electrons, and dxy + dx²−y² − (dxz + dyz)/2 − dz² is +0.06, with z along the axis of Vzz. These counts move charge from anions to cations, so they compare only between sites with like neighbours, and to about 0.03 electron. A positive imbalance makes Vzz more positive, but uneven p orbitals, which aren't counted, often outweigh it.", "The remaining notes are on the crystal's structure and ground state.", "Learned potentials relaxed some other structures of this formula and put them higher, and DFT didn't calculate them, so one may still be lower."]}, "run_times": {"this_property": ["r²SCAN single point with electric field gradients (6 atoms, 4,800 k-points): 20 s on 16 vCPUs (AMD EPYC).", "r²SCAN single point with electric field gradients (6 atoms, 2,100 k-points): 29 s on 4 vCPUs (AMD EPYC).", "r²SCAN single point (6 atoms, 1,080 k-points): 24 s on 4 vCPUs (AMD EPYC).", "Together these used 8.9 vCPU-minutes."]}}